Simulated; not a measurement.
{"formula": "C18H26N4NiO4", "space_group": "P-1", "property": "band gap", "method": {"name": "HSE06, without phonons or spin–orbit coupling", "program": "dft", "known_error": "In our tests on 44 magnetic insulators of 3d metals, HSE06 missed the measured gap, mostly an edge of absorption, by 0.7 eV on average, and was usually too wide."}, "notes": ["The least direct gap is taken within one spin.", "Excitations within a partly filled d shell can absorb light far below this gap.", "Coordinates of k are in the reciprocal axes of the conventional cell.", "The remaining notes are on the crystal's structure and ground state.", "r²SCAN+rVV10 can choose the wrong magnetic order, or give one to a crystal that really has none."], "caution": "The crystal's structure or ground state is in some doubt; see the notes after the results.", "values": {"band_gap_eV": 4.47, "gap_type": "between opposite spins", "valence_top_at": "zone-boundary point k = (0.5, 0, 0)", "conduction_bottom_at": "zone-boundary point k = (0.5, 0.5, −0.5)", "least_direct_gap_eV": 4.55, "least_direct_gap_at": "zone-boundary point k = (0.5, 0, 0)"}, "structure": {"cell": {"a": 8.064, "b": 7.461, "c": 7.751, "alpha": 92.43, "beta": 99.64, "gamma": 90.62}, "sites": [["N", "2i", 0.1785, 0.8472, 0.9039], ["N", "2i", 0.452, 0.4659, 0.277], ["H", "2i", -0.0452, 0.8415, 0.519], ["H", "2i", 0.0541, 0.6079, 0.9245], ["H", "2i", 0.0117, 0.3735, 0.5718], ["H", "2i", 0.1623, 0.7694, 0.5263], ["H", "2i", 0.2593, 0.4153, 0.8233], ["H", "2i", 0.2242, 0.3406, 0.1521], ["H", "2i", 0.2115, 0.4853, 0.3374], ["H", "2i", 0.2982, 0.2699, 0.3648], ["H", "2i", 0.3282, 0.0657, 0.8765], ["H", "2i", 0.4044, 0.2985, 0.6505], ["H", "2i", 0.3815, 0.7143, 0.3698], ["H", "2i", 0.4457, 0.1039, 0.2241], ["H", "2i", 0.5599, 0.2813, 0.8403], ["Ni", "1a", 0, 0, 0], ["C", "2i", 0.0374, 0.7638, 0.4466], ["C", "2i", 0.0374, 0.8462, 0.2737], ["C", "2i", 0.1651, 0.6672, 0.8867], ["C", "2i", 0.2829, 0.5584, 0.8286], ["C", "2i", 0.2881, 0.3858, 0.2829], ["C", "2i", 0.3183, 0.9209, 0.8613], ["C", "2i", 0.4295, 0.6353, 0.783], ["C", "2i", 0.4448, 0.8245, 0.8035], ["C", "2i", 0.5317, 0.3399, 0.7116], ["O", "2i", 0.0659, 0.2126, 0.8596], ["O", "2i", 0.1334, 0.9783, 0.261]], "relaxed_in": "r²SCAN+rVV10", "starting_structure": "a measured one from the Crystallography Open Database"}, "ground_state": {"method": "r²SCAN+rVV10", "program": "dft", "energy_above_hull_meV_per_atom": 142, "band_gap_eV": 2.83, "magnetic_order": "ferromagnetic", "kind_of_order_is_decided_in_this_method": false}, "notes_on_the_results": {"notes": ["The valence top is in the minority spin, and the conduction bottom in the other.", "The remaining notes are on the crystal's structure and ground state.", "The crystal's relaxation moved far from the starting structure.", "Its volume ends 8% smaller and its cell's c ends 6% shorter than in the measured structure from which it began. The calculation leaves out thermal and zero-point expansion.", "The magnetic order is undecided, since the lowest states are too close to rank with confidence. The spins lie 7.5 Å or more apart and hardly couple, so they would be paramagnetic at all but the lowest temperatures."]}, "run_times": {"this_property": ["HSE06 single point with band energies (53 atoms, 16 k-points, bands at 1 k-point, spin-polarised): 37 s on 32 vCPUs (Intel Xeon)."]}}